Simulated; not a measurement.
{"material": "amorphous As₂₈Ga₁₂Ge₁₁Se₄₉", "family": "selector and phase-change alloys", "design": {"base": "Se", "second": "Ge", "second_percent": 11, "third": "As", "third_percent": 28, "fourth": "Ga", "fourth_percent": 12}, "nominal_atomic_percent": {"As": 28.0, "Ga": 12.0, "Ge": 11.0, "Se": 49.0}, "method": "One cell of this glass, which learned potentials quenched from the melt and DFT then relaxed. One cell's values scatter about the glass's. The melts were cooled under a load, which was chosen to bring six trial glasses near their measured densities. So fast a quench leaves more disorder than a real glass has, and the composition may really crystallise or unmix. VASP then calculated the cells in r²SCAN+rVV10 at one k-point, without spin. A cell counts as relaxed if no force is over 0.15 eV/Å. A learned potential proposes how the ions follow a strain or a field, and directions in which it slides are pinned. That can leave one cell's modulus a fifth too high. The moduli are Voigt's averages, an upper bound. Neighbours are counted within 0.4 Å of the sum of their covalent radii but not across four-membered rings, and their means are over the atoms. The mean bond length averages each kind of bond's median. The formation energy is from the elements' crystals and molecules, whose runs had their own cutoff and k-meshes, with no correction. The electrons' responses are plain r²SCAN's. The spectrum is of independent electrons on a finer mesh, with the empty bands raised by HSE06's shift. Tauc's line is fitted where α is 100,000 to 400,000 per cm. The index is at 1550 nm, from that spectrum alone. The index leaves out the defects' absorption, below the Tauc gap or under 0.25 eV in r²SCAN. A nearly gapless cell's index can be a fifth from the others'.", "check_against_measurements": {"summary": "Against measurements on chalcogenide films and glasses, this method's mean error, and its root-mean-square error in a change, were: density 3% low and 4% (32 cases, and 1 with no value); Young's modulus 14% low and 20% (32 cases); index 7% high and 11% (18 cases); dielectric constant κ 4% high and 24% (8 cases, and 2 with no value); Tauc gap 22% low and 29% (27 cases). Over amorphous materials of all sorts, they were 1% high and 2% for 50 bond lengths, and 1% high and 13% for 53 coordination numbers. Between like materials the Tauc gap did no better than predicting no change. There were too few cases to judge dielectric constant κ. No formation energy or thermal conductivity was compared.", "properties": {"density": {"bar": "met", "least_change_taken_as_resolved": "10%"}, "Young's modulus": {"bar": "missed, with an error in a change of 20%, against a bar of 13% and 44% for predicting no change", "least_change_taken_as_resolved": "22%"}, "refractive index": {"bar": "missed, with an error in a change of 11%, against a bar of 3.5% and 22% for predicting no change", "least_change_taken_as_resolved": "13%"}, "mean bond length": {"bar": "missed, with an error in a change of 2.7% among films, against a bar of 2% and 22% for predicting no change", "least_change_taken_as_resolved": "4%"}, "mean coordination number": {"bar": "missed, with an error in a change of 13% (15% among films), against a bar of 10% and 69% for predicting no change", "least_change_taken_as_resolved": "17%"}}, "failed": {"Tauc gap, between like materials": "an error in a change of 29%, against a bar of 9% and 24% for predicting no change"}}, "atoms_in_the_cell": {"As": 28, "Ga": 12, "Ge": 11, "Se": 49}, "density_g_per_cm3": 4.596, "youngs_modulus_gpa": 27.16, "mean_coordination": 2.86, "mean_bond_length_angstrom": 2.442, "formation_energy_ev_per_atom": -0.227, "bulk_modulus_gpa": 19.881, "shear_modulus_gpa": 10.673, "failures": [], "structure_from_the_learned_potential": {"cubic_cell_side_angstrom": 13.847, "positions_angstrom": {"As": [[7.228, 10.382, 12.706], [1.008, 0.435, 3.486], [5.562, 11.452, 5.344], [8.793, 9.107, 5.601], [10.182, 8.208, 3.728], [4.074, 12.603, 11.642], [0.833, 3.332, 3.925], [4.053, 2.445, 4.223], [9.316, 8.883, 13.027], [4.439, 9.501, 6.535], [5.704, 13.338, 8.215], [2.039, 0.939, 1.29], [9.509, 0.047, 8.65], [7.582, 12.4, 11.276], [4.919, 9.822, 2.745], [7.313, 1.121, 9.025], [4.121, 8.256, 1.015], [5.795, 1.887, 11.016], [9.035, 13.134, 6.296], [3.816, 13.172, 5.711], [6.106, 7.373, 13.661], [5.637, 11.612, 9.975], [8.149, 7.796, 1.113], [6.002, 0.001, 12.571], [2.594, 12.357, 3.656], [5.017, 7.583, 10.236], [7.207, 11.685, 7.2], [0.409, 10.908, 10.204]], "Ga": [[5.422, 4.454, 4.736], [12.792, 7.114, 8.394], [12.706, 9.143, 1.667], [13.12, 6.759, 4.787], [13.281, 3.752, 9.814], [4.349, 4.943, 12.522], [1.935, 6.026, 10.418], [12.629, 12.713, 0.764], [11.957, 1.213, 11.524], [7.414, 3.483, 0.319], [10.753, 2.401, 1.273], [8.659, 8.195, 9.695]], "Ge": [[12.524, 5.47, 2.067], [7.962, 2.285, 3.48], [7.278, 9.844, 2.138], [5.128, 8.21, 4.569], [10.98, 9.887, 8.176], [7.19, 2.72, 7.149], [10.495, 2.308, 8.378], [2.313, 2.236, 11.002], [1.552, 10.389, 13.549], [0.312, 0.695, 8.573], [2.174, 11.776, 6.947]], "Se": [[7.583, 11.737, 0.768], [3.805, 2.552, 12.82], [11.282, 10.781, 0.779], [2.776, 0.143, 10.052], [0.117, 2.628, 11.921], [0.108, 12.874, 6.72], [7.657, 4.574, 3.856], [12.992, 3.329, 1.221], [12.001, 7.143, 0.525], [3.907, 6.26, 4.236], [6.649, 1.63, 1.629], [2.171, 3.837, 9.277], [10.16, 1.477, 3.402], [3.913, 13.478, 1.951], [10.941, 0.44, 13.555], [9.604, 4.32, 0.542], [0.811, 5.968, 3.076], [9.739, 10.37, 10.071], [13.364, 9.539, 8.315], [13.235, 6.099, 10.497], [7.705, 2.976, 11.859], [6.956, 1.117, 5.359], [9.278, 3.854, 7.067], [5.627, 5.29, 10.566], [0.825, 12.667, 13.276], [3.894, 10.064, 13.239], [8.834, 6.947, 11.68], [5.432, 4.209, 7.164], [2.198, 9.733, 5.689], [2.347, 6.156, 12.733], [6.657, 7.904, 8.451], [8.925, 10.636, 3.704], [5.606, 5.154, 0.767], [12.334, 13.451, 9.854], [12.421, 9.056, 4.208], [11.131, 5.544, 4.056], [7.338, 7.376, 4.833], [0.335, 6.178, 6.774], [2.611, 10.852, 9.167], [10.843, 11.375, 6.367], [2.686, 3.245, 2.332], [2.367, 3.284, 5.76], [0.464, 9.135, 11.812], [10.424, 7.517, 7.816], [3.061, 7.348, 8.795], [12.747, 2.733, 7.599], [1.174, 9.59, 1.854], [12.79, 13.245, 3.098], [10.808, 3.193, 10.604]]}}, "structure_relaxed_by_dft": {"cubic_cell_side_angstrom": 14.005, "positions_angstrom": {"As": [[7.215, 10.459, 12.839], [1.05, 0.39, 3.662], [5.607, 11.622, 5.389], [8.934, 9.241, 5.64], [10.295, 8.306, 3.756], [4.001, 12.621, 11.697], [0.898, 3.659, 3.947], [4.112, 2.57, 4.275], [9.346, 9.038, 13.157], [4.529, 9.647, 6.594], [5.792, 13.501, 8.315], [1.979, 0.935, 1.417], [9.552, 0.039, 8.596], [7.553, 12.541, 11.477], [5.002, 9.942, 2.749], [7.424, 1.14, 9.143], [4.192, 8.367, 1.036], [5.726, 1.759, 11.298], [9.024, 13.302, 6.243], [3.836, 13.298, 5.814], [6.161, 7.438, 13.793], [5.677, 11.746, 10.055], [8.205, 7.878, 1.07], [5.874, 13.831, 12.82], [2.658, 12.455, 3.704], [5.135, 7.559, 10.282], [7.273, 11.841, 7.265], [0.503, 11.041, 10.272]], "Ga": [[5.528, 4.554, 4.755], [12.946, 7.226, 8.479], [12.842, 9.291, 1.64], [13.276, 6.96, 4.821], [13.05, 3.841, 10.055], [4.456, 4.951, 12.614], [2.088, 5.929, 10.398], [12.838, 12.847, 0.844], [12.128, 1.21, 11.727], [7.441, 3.509, 0.395], [10.861, 2.48, 1.303], [8.81, 8.246, 9.831]], "Ge": [[12.645, 5.621, 2.08], [8.064, 2.35, 3.546], [7.366, 9.917, 2.146], [5.23, 8.348, 4.606], [11.088, 10.044, 8.294], [7.269, 2.737, 7.251], [10.601, 2.302, 8.452], [2.285, 2.244, 11.058], [1.597, 10.527, 13.704], [0.308, 0.646, 8.808], [2.223, 11.883, 7.051]], "Se": [[7.686, 11.804, 0.75], [3.84, 2.515, 12.898], [11.466, 10.935, 0.691], [2.733, 0.112, 10.148], [0.1, 2.732, 12.004], [0.114, 12.943, 6.976], [7.792, 4.641, 3.926], [13.089, 3.472, 1.259], [12.084, 7.273, 0.538], [4.037, 6.39, 4.203], [6.632, 1.717, 1.777], [2.452, 3.771, 9.332], [10.25, 1.495, 3.409], [3.907, 13.681, 2.005], [11.163, 0.49, 13.79], [9.648, 4.357, 0.542], [0.822, 6.151, 3.066], [9.8, 10.484, 10.173], [13.491, 9.664, 8.445], [13.503, 6.155, 10.551], [7.657, 2.852, 12.129], [7.077, 1.131, 5.422], [9.382, 3.852, 7.15], [5.852, 5.302, 10.737], [0.896, 12.83, 13.537], [3.956, 10.204, 13.417], [9.018, 7.037, 11.833], [5.517, 4.251, 7.193], [2.265, 9.828, 5.778], [2.455, 6.188, 12.724], [6.829, 7.921, 8.54], [9.049, 10.734, 3.705], [5.632, 5.215, 0.761], [12.48, 13.575, 10.096], [12.527, 9.23, 4.19], [11.287, 5.718, 4.118], [7.434, 7.51, 4.855], [0.332, 6.348, 6.804], [2.711, 10.86, 9.203], [10.913, 11.473, 6.452], [2.725, 3.312, 2.354], [2.411, 3.536, 5.771], [0.553, 9.297, 11.904], [10.567, 7.652, 7.921], [3.248, 7.249, 8.77], [12.89, 2.82, 7.837], [1.184, 9.587, 1.798], [12.976, 13.381, 3.175], [10.777, 3.141, 10.766]]}}, "run_times": ["melt and quench on a learned NEP in LAMMPS, and an anneal on PET-MAD-S 1.6, 6 runs (100 atoms): 850 to 1,351 s each on 4 vCPUs (AMD EPYC, Intel Xeon).", "r²SCAN+rVV10 relaxation in VASP, 6 runs (100 atoms): 385 to 991 s each on 16 vCPUs (AMD EPYC, Intel Xeon).", "r²SCAN response to a field in VASP, with no result, 2 runs: 66 to 90 s each on 16 vCPUs (AMD EPYC, Intel Xeon).", "r²SCAN+rVV10 elastic constants in VASP, 6 runs (100 atoms): 727 to 1,283 s each on 16 vCPUs (AMD EPYC, Intel Xeon).", "HSE06 levels in VASP, 4 runs (100 atoms): 212 to 287 s each on 16 vCPUs (AMD EPYC).", "r²SCAN optical spectrum in VASP, 4 runs (100 atoms): 710 to 791 s each on 16 vCPUs (AMD EPYC, Intel Xeon).", "r²SCAN response to a field in VASP, 2 runs (100 atoms): 1,192 to 3,056 s each on 16 vCPUs (AMD EPYC, Intel Xeon).", "r²SCAN+rVV10 force constants in VASP, 2 runs (100 atoms): 380 to 541 s each on 16 vCPUs (AMD EPYC, Intel Xeon)."]}